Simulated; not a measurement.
{"formula": "AgCuCoF6", "space_group": "P-31c", "property": "magnetic ground state among collinear orders", "method": {"name": "r²SCAN+U (U = 2.3 eV on Co)", "program": "dft", "known_error": "On oxides and halides with a U in our tests, it told rightly whether a magnet has a net moment or is an antiferromagnet in 158 of 184, missed measured ordered moments by 0.3 μB on average, and gave an order to 10 of 11 that really have none. Its competing phases and elements may have used any of our builds. Put on one zero, their energies agreed within 0.13 meV per atom in nine of ten, but about one magnetic run in fifty ended in another state."}, "notes": ["The moments are spins alone, and a site's is that within a sphere whose radius is about 0.4 of its atom's shortest bond."], "caution": "Some of these results are doubtful; see the notes after them.", "structure": {"cell": {"a": 5.227, "c": 9.845}, "sites": [["Ag", "2b", 0, 0, 0], ["Cu", "2c", "1/3", "2/3", 0.25], ["Co", "2d", "2/3", "1/3", 0.25], ["F", "12i", -0.0153, 0.3496, 0.6435]], "relaxed_in": "r²SCAN+U (U = 2.3 eV on Co)", "starting_structure": "a calculated one from the Alexandria database"}, "values": {"magnetic_order": "antiferromagnetic", "kind_of_order_is_decided_in_this_method": false, "net_moment_μB_per_formula_unit": 0.0, "site_moments_μB": {"Cu": [1.05, -1.05], "Co": [2.69, -2.69], "F": [0.13, -0.13]}, "list_of_orders": [{"order": "the ground state's order (spins opposed in none of the Co–Cu pairs at 3.02 Å and all at 4.91 Å)", "energy_meV_per_magnetic_atom": -0.5}, {"order": "parallel spins", "energy_meV_per_magnetic_atom": 0}, {"order": "spins opposed in 1/3 of the Co–Cu pairs at 3.02 Å and none at 4.91 Å", "energy_meV_per_magnetic_atom": 6.8}, {"order": "spins opposed in 2/3 of the Co–Cu pairs at 3.02 Å and all at 4.91 Å", "energy_meV_per_magnetic_atom": 15.5}, {"order": "Co opposed to Cu (spins opposed in all of the Co–Cu pairs at 3.02 Å and all at 4.91 Å)", "energy_meV_per_magnetic_atom": 16.5}]}, "ground_state": {"method": "r²SCAN+U", "program": "dft", "energy_above_hull_meV_per_atom": 18}, "notes_on_the_results": {"notes": ["By their coarse meshes of k-points, the list's energies can be several meV off.", "The magnetic order is undecided, since the lowest states are too close to rank with confidence. One of them has a net moment of 5.0 μB per formula unit, and the values are for another. Spins are parallel out to 3.02 Å, and opposed in all of the Co–Cu pairs at 4.92 Å and in none of the Co–Co pairs at 5.23 Å. The spins form alternating (001) layers, 4.9 Å apart.", "This is the lowest state found from 24 collinear starts. The list's distances and energies, per Cu or Co atom, are from rougher runs with fewer k-points, on one structure close to the final one. With the two compared states relaxed and with the full k-points, this state lies 0.7 meV per Cu or Co atom below parallel spins. The gap depends on the order: in r²SCAN+U and on the same k-points, another state, with a net moment of 5.0 μB per formula unit, has a gap that is 0.26 eV narrower. The list leaves out further states.", "Parallel spins end 170 meV per Cu or Co atom lower from a later start than from their first one, which may come from another structure, other moments or another filling of the orbitals.", "The electrons with a U may settle in several states, and this is the lowest that a search found in this cell.", "The crystal has moments on Cu, which has no U, and in our tests on such compounds the gap in r²SCAN+U was typically a third of HSE06's."]}}